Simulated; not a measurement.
{"material": "amorphous Al₅₁Si₃₉K₁₀ oxide", "family": "silicate glasses and oxynitrides", "design": {"base": "Al", "second": "K", "second_percent": 10, "third": "Si", "third_percent": 39, "fourth": null, "fourth_percent": 0, "nitrogen": 0}, "nominal_atomic_percent": {"Al": 19.65, "K": 3.85, "O": 61.46, "Si": 15.03}, "method": "One cell of this glass, which learned potentials quenched from the melt and DFT then relaxed. One cell's values scatter about the glass's. Springs kept the hot anions from pairing. So fast a quench leaves more disorder than a real glass has, and the composition may really crystallise or unmix. VASP then calculated the cells in r²SCAN+rVV10 at one k-point, without spin. A cell counts as relaxed if no force is over 0.15 eV/Å. A learned potential proposes how the ions follow a strain or a field, and directions in which it slides are pinned. That can leave one cell's modulus a fifth too high. The moduli are Voigt's averages, an upper bound. Neighbours are counted within 1.32 times the cation's usual distance to its three nearest anions, and their means are over the cations. The mean bond length averages each kind of bond's median. The formation energy is from the elements' crystals and molecules, whose runs had their own cutoff and k-meshes, with no correction. The electrons' responses are plain r²SCAN's. The spectrum is of independent electrons on a finer mesh, with the empty bands raised by HSE06's shift. Tauc's line is fitted where α is 30,000 to 200,000 per cm, and no gap is given where it ends well below the cells' lowest transitions. The index is at 633 nm, from ε∞ in a finite field, with that spectrum's dispersion.", "check_against_measurements": {"summary": "Against measurements on dense films and bulk glasses of oxides and oxynitrides, this method's mean error, and its root-mean-square error in a change, were: density 1% low and 5% (45 cases); Young's modulus 18% low and 21% (29 cases); index 1% high and 3% (34 cases); dielectric constant κ 3% low and 37% (76 cases); Tauc gap 13% low and 23% (31 cases, and 1 with no value). Over amorphous materials of all sorts, they were 1% high and 2% for 50 bond lengths, and 1% high and 13% for 53 coordination numbers. No formation energy or thermal conductivity was compared.", "properties": {"density": {"bar": "met", "least_change_taken_as_resolved": "12%"}, "Young's modulus": {"bar": "missed, with an error in a change of 21% (23% among films), against a bar of 11% and 64% for predicting no change", "least_change_taken_as_resolved": "26%"}, "refractive index": {"bar": "missed, with an error in a change of 4.1% among films, against a bar of 3.5% and 19% for predicting no change", "least_change_taken_as_resolved": "7%"}, "dielectric constant κ": {"bar": "missed, with an error in a change of 37% (45% among films), against a bar of 15% and 90% for predicting no change", "least_change_taken_as_resolved": "45%"}, "Tauc gap": {"bar": "missed, with an error in a change of 23%, against a bar of 9% and 39% for predicting no change", "least_change_taken_as_resolved": "26%"}, "mean bond length": {"bar": "missed, with an error in a change of 2.7% among films, against a bar of 2% and 22% for predicting no change", "least_change_taken_as_resolved": "4%"}, "mean coordination number": {"bar": "missed, with an error in a change of 13% (15% among films), against a bar of 10% and 69% for predicting no change", "least_change_taken_as_resolved": "17%"}}}, "atoms_in_the_cell": {"Al": 20, "K": 4, "O": 62, "Si": 15}, "density_g_per_cm3": 2.576, "youngs_modulus_gpa": 89.795, "mean_coordination": 4.538, "mean_bond_length_angstrom": 1.938, "formation_energy_ev_per_atom": -3.046, "bulk_modulus_gpa": 61.637, "shear_modulus_gpa": 35.712, "failures": [], "structure_from_the_learned_potential": {"cubic_cell_side_angstrom": 11.099, "positions_angstrom": {"Al": [[0.057, 0.987, 10.745], [0.052, 1.927, 4.801], [6.684, 9.47, 4.862], [7.372, 8.921, 1.93], [7.466, 2.388, 7.933], [5.793, 1.617, 10.696], [8.812, 6.323, 1.952], [3.185, 8.44, 4.943], [3.036, 3.791, 8.578], [4.247, 10.746, 6.341], [9.543, 3.625, 9.93], [6.789, 0.905, 2.585], [1.826, 1.121, 2.216], [8.126, 8.968, 9.742], [7.343, 3.666, 1.43], [2.672, 6.075, 7.046], [9.403, 8.639, 4.221], [9.865, 7.069, 10.116], [6.35, 11.086, 7.981], [3.402, 0.667, 9.145]], "K": [[1.07, 8.355, 1.216], [3.019, 4.827, 3.134], [9.653, 5.029, 6.588], [5.472, 7.125, 9.378]], "O": [[1.368, 6.147, 5.915], [3.023, 10.006, 9.016], [6.116, 7.89, 1.301], [10.264, 5.25, 9.438], [2.645, 10.707, 2.533], [3.033, 7.459, 8.054], [4.148, 3.055, 5.254], [7.198, 2.569, 2.757], [8.455, 9.766, 5.358], [6.639, 1.445, 9.163], [0.266, 1.072, 3.209], [5.83, 5.157, 5.447], [1.727, 5.06, 8.329], [6.526, 7.74, 5.049], [3.97, 6.954, 5.501], [3.03, 3.562, 0.871], [10.409, 9.697, 3.326], [2.636, 2.164, 8.652], [8.875, 3.211, 8.368], [3.639, 0.519, 4.917], [1.591, 1.97, 5.66], [3.044, 9.448, 6.428], [6.903, 0.787, 0.739], [4.379, 9.387, 4.036], [3.852, 4.667, 7.144], [9.805, 1.029, 5.393], [6.183, 3.214, 7.072], [1.726, 8.063, 4.141], [11.08, 2.842, 10.495], [7.144, 5.511, 1.733], [5.086, 0.675, 2.799], [1.427, 4.87, 10.844], [4.686, 5.647, 0.835], [8.918, 0.456, 2.086], [0.64, 5.848, 3.397], [8.15, 7.248, 9.671], [4.267, 0.923, 10.603], [9.375, 4.936, 2.787], [0.547, 0.033, 9.378], [0.854, 9.039, 7.804], [0.595, 7.164, 9.803], [8.41, 7.844, 2.916], [1.537, 1.693, 0.604], [10.827, 3.584, 4.442], [8.094, 9.662, 0.433], [6.989, 10.14, 3.178], [8.464, 3.654, 0.157], [0.566, 3.728, 1.909], [0.067, 10.851, 1.055], [5.715, 3.257, 0.457], [10.324, 7.413, 5.007], [2.661, 2.253, 3.276], [9.87, 10.483, 7.457], [9.905, 9.047, 9.566], [9.335, 0.805, 10.51], [9.815, 6.958, 0.748], [5.896, 10.26, 6.181], [7.723, 0.802, 6.983], [4.613, 0.51, 7.774], [6.876, 9.722, 8.877], [4.207, 4.398, 9.711], [5.134, 6.386, 3.256]], "Si": [[10.879, 9.963, 8.612], [8.995, 0.005, 6.29], [4.342, 4.16, 0.179], [0.783, 5.601, 9.58], [2.947, 2.052, 4.83], [1.307, 3.38, 0.468], [5.071, 3.963, 6.249], [8.413, 0.205, 0.516], [3.979, 10.836, 3.387], [5.769, 6.399, 1.765], [10.864, 4.471, 3.103], [0.716, 6.9, 4.654], [5.439, 6.599, 4.844], [2.454, 8.961, 7.976], [10.444, 11.022, 2.469]]}}, "structure_relaxed_by_dft": {"cubic_cell_side_angstrom": 11.078, "positions_angstrom": {"Al": [[0.058, 0.981, 10.716], [0.061, 1.917, 4.789], [6.648, 9.462, 4.847], [7.342, 8.917, 1.922], [7.461, 2.379, 7.924], [5.783, 1.616, 10.687], [8.788, 6.319, 1.948], [3.181, 8.427, 4.928], [3.025, 3.79, 8.562], [4.232, 10.729, 6.34], [9.532, 3.624, 9.911], [6.787, 0.923, 2.595], [1.83, 1.114, 2.207], [8.099, 8.95, 9.741], [7.337, 3.675, 1.433], [2.684, 6.063, 7.012], [9.367, 8.617, 4.213], [9.853, 7.065, 10.107], [6.331, 11.068, 7.961], [3.391, 0.664, 9.148]], "K": [[1.118, 8.317, 1.192], [3.013, 4.809, 3.133], [9.703, 5.024, 6.585], [5.453, 7.103, 9.361]], "O": [[1.366, 6.129, 5.893], [3.007, 9.984, 9.01], [6.076, 7.898, 1.294], [10.247, 5.252, 9.431], [2.651, 10.681, 2.52], [3.03, 7.436, 8.041], [4.159, 3.042, 5.234], [7.194, 2.587, 2.766], [8.426, 9.753, 5.339], [6.626, 1.443, 9.153], [0.28, 1.052, 3.202], [5.828, 5.147, 5.444], [1.726, 5.057, 8.305], [6.517, 7.731, 5.05], [3.955, 6.935, 5.502], [3.028, 3.541, 0.866], [10.383, 9.666, 3.322], [2.616, 2.163, 8.672], [8.872, 3.204, 8.352], [3.631, 0.509, 4.907], [1.595, 1.966, 5.658], [3.036, 9.427, 6.415], [6.892, 0.799, 0.748], [4.393, 9.367, 4.035], [3.841, 4.648, 7.122], [9.792, 1.023, 5.379], [6.169, 3.193, 7.073], [1.726, 8.049, 4.118], [11.062, 2.836, 10.466], [7.121, 5.516, 1.711], [5.083, 0.698, 2.802], [1.434, 4.86, 10.82], [4.64, 5.652, 0.844], [8.908, 0.463, 2.087], [0.631, 5.834, 3.377], [8.126, 7.227, 9.689], [4.264, 0.907, 10.602], [9.339, 4.919, 2.771], [0.538, 0.032, 9.342], [0.847, 9.01, 7.773], [0.608, 7.164, 9.79], [8.37, 7.829, 2.907], [1.532, 1.676, 0.595], [10.808, 3.57, 4.427], [8.076, 9.649, 0.435], [6.973, 10.137, 3.17], [8.455, 3.654, 0.158], [0.562, 3.71, 1.9], [0.061, 10.815, 1.037], [5.712, 3.262, 0.455], [10.298, 7.395, 4.994], [2.654, 2.247, 3.268], [9.837, 10.447, 7.436], [9.882, 9.017, 9.546], [9.318, 0.812, 10.484], [9.816, 6.952, 0.762], [5.881, 10.25, 6.18], [7.706, 0.805, 6.969], [4.591, 0.518, 7.773], [6.86, 9.711, 8.867], [4.203, 4.4, 9.686], [5.115, 6.378, 3.256]], "Si": [[10.85, 9.932, 8.585], [8.97, 0.0, 6.269], [4.336, 4.157, 0.177], [0.791, 5.6, 9.559], [2.951, 2.044, 4.82], [1.309, 3.366, 0.459], [5.07, 3.95, 6.241], [8.399, 0.213, 0.515], [3.986, 10.817, 3.377], [5.742, 6.401, 1.76], [10.833, 4.457, 3.086], [0.713, 6.887, 4.632], [5.43, 6.588, 4.843], [2.45, 8.939, 7.961], [10.429, 10.987, 2.46]]}}, "run_times": ["melt and quench on the learned potential PET-MAD-S 1.6 (with VASP's single points, to correct its pressure), 6 runs (101 to 104 atoms): 5,932 to 6,750 s each on 4 vCPUs (AMD EPYC).", "r²SCAN+rVV10 relaxation in VASP, 6 runs (101 to 104 atoms): 193 to 477 s each on 16 vCPUs (AMD EPYC, Intel Xeon).", "r²SCAN response to a field in VASP, 4 runs (101 to 104 atoms): 708 to 1,180 s each on 16 vCPUs (AMD EPYC, Intel Xeon).", "r²SCAN+rVV10 force constants in VASP, 4 runs (101 to 104 atoms): 674 to 743 s each on 16 vCPUs (AMD EPYC).", "r²SCAN+rVV10 elastic constants in VASP, 6 runs (101 to 104 atoms): 745 to 1,113 s each on 16 vCPUs (AMD EPYC, Intel Xeon).", "HSE06 levels in VASP, 4 runs (101 to 104 atoms): 134 to 167 s each on 16 vCPUs (AMD EPYC, Intel Xeon).", "r²SCAN optical spectrum in VASP, 4 runs (101 to 104 atoms): 365 to 860 s each on 16 vCPUs (AMD EPYC, Intel Xeon).", "r²SCAN response to a field in VASP (again, by damped steps, as the Born charges had missed their sum rule) (101 atoms): 2,609 s on 16 vCPUs (AMD EPYC)."]}